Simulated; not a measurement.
{"formula": "Sc3PtCu2In3", "space_group": "P-62m", "property": "optical response and colour of a metal", "method": {"name": "r²SCAN", "program": "dft", "known_error": "In our tests on 21 metals, its reflectance near 633 nm missed the measured one by 4 percentage points in the median, but by 19 to 28 in copper, TiN and AuAl₂, and in an earlier test by 38 in VN."}, "notes": ["The spectrum is that of independent particles, without local fields or spin–orbit coupling. The free electrons' damping isn't calculated, but taken as 0.1 eV. The transitions between bands are smeared by 0.1 eV, and their lifetimes, which would smooth peaks and dips, are left out.", "A reflectance is a flat surface's at normal incidence, and the colour is that of its mirror reflection in daylight. They and ε are means over polarisations. The film is free-standing and has that mean ε, and the sunlight is AM1.5G. The sphere is far smaller than the wavelength, and a value for a range is a mean over photon energy. The dip is the lowest clear local minimum from 390 to 750 nm, and its place is only rough.", "r²SCAN puts the filled d bands of Cu too high, so any transitions from them begin too low, in a true metal by some tenths of an eV.", "The lowest plasmon is taken as the first energy at which ε₁ rises through zero with an ε₂ under 2, or under 5 if that zero is sharp. The strongest peak of energy loss can lie far higher. Over 8 eV ε₁ often grazes zero, so the plasmon can be many eV wide, and another zero could have counted. Its energy hasn't been tested against measurement."], "values": {"unscreened_plasma_energy_of_free_electrons_eV": 3.48, "least_unscreened_plasma_energy_over_polarisations_eV": 2.4, "polarisation_of_plasmon_and_onset": "along c", "lowest_plasmon_eV": 11.63, "interband_onset_eV": null, "reflectance_percent": {"450 nm": 41, "550 nm": 58, "633 nm": 60, "650 nm": 59}, "permittivity_at_633_nm": {"ε1": -3.0, "ε2": 23}, "dip_in_reflectance": {"wavelength_nm": 410, "reflectance_percent": 39}, "interband_ε2": {"0.5 eV": 32, "0.75 eV": 49, "1 eV": 25, "1.25 eV": 26, "1.5 eV": 23, "2 eV": 22, "3 eV": 10, "5 eV": 8.6}, "plasmonic_quality_−ε1/ε2_at_633_nm": 0.13, "colour_CIELAB": {"L*": 80, "a*": -2, "b*": 15, "C*": 15}, "sunlight_absorbed_by_an_opaque_piece_percent": 44, "daylight_through_a_10_nm_film_percent": 27, "width_of_hyperbolic_range_eV": 0.0, "absorption_of_a_small_sphere_in_water_um2_per_um3": {"400 to 700 nm": 18, "700 to 1350 nm": 5.3}, "mean_interband_ε2_from_800_to_2500_nm": 32}, "structure": {"cell": {"a": 7.349, "c": 3.659}, "sites": [["Sc", "3f", 0.3951, 0, 0], ["Pt", "1a", 0, 0, 0], ["Cu", "2d", "1/3", "2/3", 0.5], ["In", "3g", 0.7225, 0, 0.5]], "relaxed_in": "r²SCAN", "starting_structure": "a calculated one from the Open Quantum Materials Database"}, "ground_state": {"method": "r²SCAN", "program": "dft", "energy_above_hull_meV_per_atom": 60, "magnetic_order": "none"}, "notes_on_the_results": {"notes": ["The free electrons' plasma energy is 3.48 eV (2.4 across c and 5.0 along c). The plasmon is given for light polarised along c, where the crystal conducts best. That polarisation's ε₁ first rises through zero at 0.98 eV, but with an ε₂ of 18 that is too damped to count as a plasmon. The lowest zero that is sharp, or has little loss, is the plasmon at 11.63 eV.", "Up to 8 eV, the mean ε₂ of the transitions between bands has local peaks of 49 at 0.7 eV and 13 at 3.6 eV. For light polarised along c, the ε₂ of the transitions between bands is already over 1 at 0.3 eV, the lowest energy that is looked at, so no onset is given. A clear window, in which it stays under 1 just above the plasmon, is looked for only where the plasmon lies under 5 eV.", "At 633 nm, by axis, ε is −8.1 + 22i across c and 7.0 + 24i along c. Depending on the polarisation, it reflects 63% across c and 53% along c, a contrast of 10 points.", "The absorption of a small sphere of it in water has no strong, clear peak between 0.5 and 5 eV, but rises to 61 μm² per μm³ by 5 eV. The sphere's plasmon needs ε₁ near −3.5 and a small ε₂.", "From 3.61 eV to 4.13 eV, ε₁ is negative for one polarisation and positive for another, and that is the widest of several such stretches. But to count as hyperbolic it has to be larger in size than ε₂ in both, and no such range is 0.05 eV wide. Within that stretch it comes nearest at 3.89 eV, where ε is 1.2 + 13i across c and −1.2 + 13i along c."]}, "run_times": {"this_property": ["r²SCAN single point with independent-particle optics (9 atoms, 432 k-points, 136 bands, k·p interpolation between the k-points): 2.1 min on 4 vCPUs (AMD EPYC)."]}}